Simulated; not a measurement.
{"formula": "Na4Ac3PuS8", "space_group": "R-3m", "property": "band gap", "method": {"name": "HSE06, without phonons or spin–orbit coupling", "program": "dft", "known_error": "We have no test on such magnets, and in our tests on four magnetic dioxides of actinides HSE06 missed the measured gap by 0.3 eV on average."}, "notes": ["Whether the gap is direct is left open, since the calculated cell is nearly 4 copies of a smaller one, whose bands it folds together.", "Spin–orbit coupling, which is left out, splits a partly filled f shell, and may change this gap markedly.", "The remaining notes are on the crystal's structure and ground state.", "A partly filled 5f shell has several states in r²SCAN, and a calculation can end in one that is up to 0.1 eV per atom above the lowest, with another gap and another ranking of the magnetic orders.", "r²SCAN puts the filled 5f levels of plutonium too high and the empty ones too low, so the real gap may be much wider than r²SCAN's.", "r²SCAN+rVV10 can choose the wrong magnetic order, or give one to a crystal that really has none."], "caution": "The crystal's structure or ground state is in some doubt; see the notes after the results.", "structure": {"cell": {"a": 8.562, "c": 19.725}, "sites": [["Na", "3a", 0, 0, 0], ["Na", "9e", 0.5, 0, 0], ["Ac", "9d", 0.5, 0, 0.5], ["Pu", "3b", 0, 0, 0.5], ["S", "6c", 0, 0, 0.2494], ["S", "18h", 0.1602, 0.8398, 0.5802]], "relaxed_in": "r²SCAN+rVV10", "starting_structure": "a calculated one from the Alexandria database"}, "values": {"band_gap_eV": 2.75, "gap_type": null, "least_direct_gap_eV": null, "band_gap_with_spin_orbit_eV": null}, "ground_state": {"method": "r²SCAN+rVV10", "program": "dft", "energy_above_hull_meV_per_atom": 16, "band_gap_eV": 0.97, "band_gap_with_spin_orbit_eV": 0.84, "magnetic_order": "ferromagnetic", "kind_of_order_is_decided_in_this_method": false}, "notes_on_the_results": {"notes": ["HSE06 with spin–orbit coupling isn't set up here for magnets. The change that the coupling makes in r²SCAN+rVV10 would leave a gap of 2.63 eV, but what it does to this partly filled shell there needn't hold in HSE06.", "The remaining notes are on the crystal's structure and ground state.", "The ground state's moments on plutonium are the spins alone, without the orbital moments that spin–orbit coupling brings. The real moments on plutonium, and their order, may be quite different, or they may vanish.", "The magnetic order is undecided, since the lowest states are too close to rank with confidence. The spins lie 8.2 Å or more apart and hardly couple, so they would be paramagnetic at all but the lowest temperatures."]}, "run_times": {"this_property": ["HSE06 single point with band energies, 2 runs (16 atoms, 16 k-points, bands at 7 k-points, spin-polarised): 9.2 to 10 min each on 32 vCPUs (Intel Xeon).", "PBEsol+U single point, 2 runs (16 atoms, 6 k-points, spin-polarised): 14 to 27 s each on 4 vCPUs (Intel Xeon).", "PBEsol+U search for the lowest filling of the orbitals (16 atoms, 6 k-points, spin-polarised, light settings): 61 s on 4 vCPUs (Intel Xeon).", "Together these used 10 vCPU-hours."]}}